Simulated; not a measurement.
{"fragment": "NO", "formula": "NO", "face": "CoAl(110)", "about": "Part of a network of reactions for the thermal atomic layer deposition of CoAl on itself. The slab was cut from the crystal at rev-vdW-DF2's lattice (a = 2.839 Å), and is 6.2 Å thick, with its lowest 50% of atoms held and Al and Co outermost. It's the face that NiAl and RhAl have lowest in rev-vdW-DF2, and its surface energy is 5% above that of CoAl's own lowest, (210), at the middle of the film's range of chemical potentials. In rev-vdW-DF2's tests of this slab with Cl, CO and an adatom, a finer k-mesh than the energies' moved an energy of adsorption by up to 0.02 eV (0.8%), a wider cell (where the site was the same) by 0.006 eV (0.3%), and more held layers by 0.04 eV (1.9%), where the percentages are of those energies' mean size. The clean slab has no moment in rev-vdW-DF2, but r²SCAN+rVV10 has a magnetic state that is 41 meV an atom lower, which isn't used.", "method": "Plane-wave PAW DFT. rev-vdW-DF2 made the structures and vibrations, from starts that learned potentials proposed, and r²SCAN+rVV10, optB88-vdW and RPBE are single points on those structures. optB88-vdW is close kin to rev-vdW-DF2, so their agreement shows little, and RPBE has no dispersion, so it binds large fragments too weakly. A star marks what is adsorbed. Each fragment is alone in its cell on a clean face, where a film that grows is crowded and rough. Energies are electronic, with no zero-point energy unless they say so. The slab is Al32Co32, with its lowest 32 atoms held, in a cell of 0.91 nm² by 22.5 Å, with a dipole correction. Its k-mesh is 2×2 shifted for structures and 3×3 shifted for energies, which are extrapolated from a Gaussian smearing of 0.2 eV. Each energy had a search for lower electronic states. rev-vdW-DF2's also tested for a magnet, and the other methods have spin only where it found one. Free molecules and solids were relaxed in rev-vdW-DF2 too, in cells and meshes of their own, and each method has one cutoff for them and the slab. Atoms count as bonded within 1.22 times the sum of their covalent radii plus 0.1 Å, and hollows of different stacking aren't told apart. Wavenumbers are with the slab held still, so by the reduced mass the stretch of a bond to one of its atoms is too low, by up to about half where that atom is much the lighter.", "search": "The learned potential PET-MAD relaxed 40 starts, which were made by docking it at random sites. It then tried 16 changes to the lowest. Another learned potential relaxed 48 more starts. DFT relaxed 4 of the proposed structures.", "known_errors": ["Against 9 binding energies of H, O and small molecules on Ru, Rh and Ir, derived from measurements, the mean absolute error was 0.33 eV (29% of the mean size) in rev-vdW-DF2, 0.49 (43%) in r²SCAN+rVV10, 0.33 (29%) in optB88-vdW and 0.29 (25%) in RPBE. In rev-vdW-DF2, all of them were too strong. RPBE's error is mostly that of NH₃ and two alkanes, which it binds too weakly or not at all. In rev-vdW-DF2, 7 differences between them of over 0.2 eV (0.61 on average) were 25% off, and 100% had the right sign. So rev-vdW-DF2 missed our pass mark (0.2 eV and 25%, with differences under 50% off and 85% right in sign). Trends between faces are barely tested. No measured case had a halogen, a precursor or a large ligand, or was on Mo or a compound.", "A random 75 early fragments were searched again, about three times as hard and from another seed. In rev-vdW-DF2 that found a state over 0.1 eV lower (3% of a mean formation energy) in 6 of them, by at most 0.8 eV. The larger ones among them had had about 50 to 65 starts on PET-MAD, where later ones have 112."], "first_starts_that_became_something_else_on_PET-MAD": {"N* + O*": 3}, "adsorption_energy_eV": {"reaction": "NO(g) → NO*", "unpaired_electrons_in_the_gas": 1, "rev-vdW-DF2": -2.72, "r²SCAN+rVV10": -2.72, "optB88-vdW": -2.62, "RPBE": -2.07, "range": "0.65 eV, 26% of their mean size (0.10 eV without RPBE)", "signs": "agree"}, "formation_energy_eV": {"reaction": "NH3(g) + H2O(g) → NO* + 2.5 H2(g)", "rev-vdW-DF2": 1.5, "r²SCAN+rVV10": 1.74, "optB88-vdW": 1.47, "RPBE": 2.03, "range": "0.56 eV, 33% of their mean size (0.27 eV without RPBE)", "signs": "agree"}, "desorption": {"about": "Whole, by detailed balance with an ideal gas, assuming that every collision sticks with no barrier, on 15 sites a nm². It may react sooner. The adsorbate's atoms vibrate harmonically on a rigid slab, with imaginary modes and those under 50 cm⁻¹ raised to that, which understates the entropy of what is loosely bound.", "°C": [200, 300, 400], "rev-vdW-DF2_zero_point_change_on_adsorbing_eV": 0.06, "free_energy_of_adsorption_at_10_Pa_eV": {"rev-vdW-DF2": [-1.5, -1.25, -1.01], "r²SCAN+rVV10": [-1.5, -1.25, -1.01], "optB88-vdW": [-1.4, -1.16, -0.91], "RPBE": [-0.85, -0.6, -0.36]}, "log10_rate_constant_per_s": {"rev-vdW-DF2": [-11.8, -6.9, -3.4], "r²SCAN+rVV10": [-11.8, -6.9, -3.4], "optB88-vdW": [-10.8, -6.0, -2.7], "RPBE": [-4.8, -1.1, 1.4], "range": [7.0, 5.8, 4.8], "range_without_RPBE": [1.0, 0.9, 0.7]}}, "in_rev-vdW-DF2": {"bonded": "N to 2 Co", "bonds_to_the_slab_Å": {"N1–Co(s)": [1.82, 1.82]}, "own_bonds_Å": {"N1–O2": 1.21}, "bader_charge_e": -0.7, "bader_charges_e": {"N1": -0.3, "O2": -0.4}, "work_function_eV": {"clean": 5.0, "with_it": 5.26}, "d_band_centre_of_the_bonded_atoms_when_clean_eV": -0.72, "largest_move_of_a_slab_atom_Å": 0.19, "wavenumbers_cm-1": "79 185 329 392 394 1502", "poses_and_their_eV_above_it_on_the_structures_mesh": [["N to 2 Co", 0.0], ["N to 1 Co", 0.14], ["N to 1 Al and 2 Co; O to 1 Al and 1 Co", 0.17], ["N to 1 Al and 2 Co; O to 1 Al", 0.2]], "structure_Å": "N1 0.00 0.00 1.23; O2 0.00 0.00 2.44; Co(s) -0.73 -1.03 -0.09; Co(s) 0.73 1.03 -0.09"}, "run_times": ["a search for a fragment's poses with the learned potential PET-MAD (66 atoms): 189 s on 16 vCPUs (AMD EPYC).", "relaxations with a learned potential, and not DFT (66 atoms): 3 s on one shared H100.", "rev-vdW-DF2 relaxation of a slab, 5 runs (64 to 66 atoms): 17 to 53 s each on 16 vCPUs (AMD EPYC).", "rev-vdW-DF2 single point on a slab, with a search for lower electronic states, 3 runs (64 to 66 atoms): 11 to 350 s each on 16 vCPUs (AMD EPYC).", "r²SCAN+rVV10 single point on a slab, with a search for lower electronic states, 2 runs (64 to 66 atoms): 62 to 122 s each on 16 vCPUs (AMD EPYC).", "optB88-vdW single point on a slab, with a search for lower electronic states, 2 runs (64 to 66 atoms): 23 to 39 s each on 16 vCPUs (AMD EPYC).", "RPBE single point on a slab, with a search for lower electronic states, 2 runs (64 to 66 atoms): 15 to 38 s each on 16 vCPUs (AMD EPYC).", "rev-vdW-DF2 force constants of an adsorbate by finite differences in the DFT code (66 atoms): 152 s on 16 vCPUs (AMD EPYC)."]}